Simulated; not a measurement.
{"formula": "Ta3N5", "space_group": "Cmcm", "property": "a dopant's or impurity's charge states, levels and formation energy", "of": {"defect": "Cd on Ta's site", "site": ["Ta", "8f", 0, 0.1334, 0.56]}, "series": ["Guests on Ta's site in Ta3N5 (Cmcm)", "Cd on Ta's site in different crystals"], "results": {"r²SCAN": {"method": {"name": "r²SCAN supercell at one k-point, searched from several starting structures in PBEsol, corrected for its size, and set against HSE06's band edges, with the energies of the states that are stable or nearly so from a larger supercell of 160 atoms", "program": "VASP 6.6.1 for the supercells and the alignment of the band edges, and our DFT code for the host's permittivities, gap in HSE06 and competing phases, with our own scripts for the search, the relaxations and the size correction", "known_error": "As it's run here, against 16 measured levels of s and p elements on a site (12 in Si or Ge), this method was 0.09 eV off on average, or 7% of the gap (34% at worst), where guessing mid-gap is 31% off. That passed our mark. It gave no value for 2 more. The tests of the method as it's run here weren't blind: the calculation, and our rules for which values count, were refined after results on those cases had been seen, though nothing was fitted to them. Formation energies were checked only for 8 interstitial 3d metals in Si, and were 0.43 eV (16%) from measured ones on average, and mostly too low.", "formation_energies": "They are VASP's, all lowered by 0.12 eV, which is our DFT code's difference from it on single points at a charge of −3, each with its own elements. That is because VASP's PAW files here are lighter. At a charge of +3 the shifted energy still lies about 0.16 eV above our DFT code's."}, "values": {"host_band_gap_in_HSE06_eV": 2.27, "stable_charges": null, "transition_levels": [{"charges": "+3/0", "above_valence_band_eV": 0.99, "below_conduction_band_eV": 1.28}, {"charges": "0/-1", "above_valence_band_eV": null, "below_conduction_band_eV": null}, {"charges": "-1/-3", "above_valence_band_eV": null, "below_conduction_band_eV": null}], "formation_energy_with_fermi_level_at_valence_band_top_eV": {"+3": 3.06, "+2": 4.33, "+1": 5.05, "0": 6.03, "-1": null, "-2": 8.5, "-3": 9.41}, "formation_energy_with_fermi_level_in_mid_gap_eV": null, "growth_for_these_energies": {"chemical_potentials_from_elements_at_0_K_eV": {"Cd": 0.0, "Ta": -1.74}, "in_equilibrium_with": ["elemental Cd", "solid Ta₃N₄ (structure from our own calculations)"]}, "unpaired_electrons": {"+3": 0, "0": 1, "-1": 0, "-3": 0}}, "bader_charges": {"method": "Bader's partition of r²SCAN's density in our DFT code, on VASP's structures and spins, in units of e. They are usually much smaller than formal charges.", "by_the_cell's_charge": {"+3": {"guest": 1.15, "atom_that_it_replaces": 2.69, "nearest_neighbours": [{"element": "N", "count": 6, "mean_charge": -1.1, "in_the_perfect_crystal": -1.63}]}, "0": {"guest": 1.21, "atom_that_it_replaces": 2.69, "nearest_neighbours": [{"element": "N", "count": 5, "mean_charge": -1.57, "in_the_perfect_crystal": -1.65}]}, "−3": {"guest": 1.19, "atom_that_it_replaces": 2.69, "nearest_neighbours": [{"element": "N", "count": 5, "mean_charge": -1.57, "in_the_perfect_crystal": -1.62}]}}}, "second_code": {"method": "Our DFT code repeated the stable states in r²SCAN as single points on VASP's structures and spins, with its own PAW files and its own energies of the elements. It then searched each for a lower electronic state, with the spin free and the atoms held. The structures, the band edges, any change in a larger supercell and any hydrogen-like estimate are taken from the first calculation, so those aren't checked.", "levels_above_valence_band": {"(+3/0)": {"VASP_eV": 0.99, "dft_eV": 1.03, "difference_as_percent_of_the_gap": 2.0}}, "search_by_charge": {"+3": "It found no state more than 0.05 eV lower.", "0": "It found no state more than 0.05 eV lower.", "−3": "It found no state more than 0.05 eV lower."}}, "g0w0": {"method": "Our DFT code ran G₀W₀ from r²SCAN, without spin–orbit coupling, on the host's own cell, with a k-mesh of 4×4×2, and on the defect's closed shells, with the supercell's 80 sites and one k-point. A closed shell's quasiparticle gives the level with the atoms held, and our own code corrects that for the cell's size, taking its charge as a point. VASP's energy of the relaxation that follows is added where an electron leaves, and subtracted where one arrives. A level that takes several electrons at once is the mean of its steps. These levels weren't converged in the cell's size or checked against measurements, and a d or f level can depend strongly on the functional from which G₀W₀ starts.", "host's_gap_eV": 2.08, "levels": {"(+3/0)": {"r²SCAN's_level_as_percent_of_HSE06's_gap": 43, "G₀W₀'s_level_above_its_valence_band_eV": 0.85, "as_percent_of_its_gap": 41, "steps": [{"from_charge": 3, "to_charge": 2, "G₀W₀'s_level_with_the_atoms_held_eV": 1.84, "r²SCAN's_relaxation_energy_eV": 0.57, "change_in_a_larger_supercell_eV": -0.05}, {"from_charge": 1, "to_charge": 2, "G₀W₀'s_level_with_the_atoms_held_eV": -0.31, "r²SCAN's_relaxation_energy_eV": 0.74, "change_in_a_larger_supercell_eV": -0.05}, {"from_charge": 1, "to_charge": 0, "G₀W₀'s_level_with_the_atoms_held_eV": 1.62, "r²SCAN's_relaxation_energy_eV": 0.71, "change_in_a_larger_supercell_eV": 0.05}]}}}}, "HSE06": {"method": {"name": "HSE06 supercell at one k-point, with the atoms relaxed from where r²SCAN left them after a search in PBEsol, and corrected for its size, with r²SCAN's changes of energy in a larger supercell of 160 atoms", "program": "Our DFT code, after the semilocal runs in VASP 6.6.1, with our own scripts for the search, the relaxations and the size correction", "known_error": "As it's run here, against 18 measured levels of s and p elements on a site (13 in Si or Ge), this method was 0.08 eV off on average, or 9% of the gap (36% at worst), and mostly too high, where guessing mid-gap is 32% off. That passed our mark. The tests of the method as it's run here weren't blind: the calculation, and our rules for which values count, were refined after results on those cases had been seen, though nothing was fitted to them."}, "values": {"host_band_gap_eV": 2.27, "stable_charges": null, "transition_levels": [{"charges": "+3/+1", "above_valence_band_eV": 0.97, "below_conduction_band_eV": 1.3}, {"charges": "+1/0", "above_valence_band_eV": 1.16, "below_conduction_band_eV": 1.11}, {"charges": "0/-3", "above_valence_band_eV": null, "below_conduction_band_eV": null}], "capture_of_a_carrier": {"charge_before": 0, "captures": "hole", "zero_phonon_line_eV": 1.16, "relaxation_energy_eV": 0.87, "mean_phonon_energy_meV": 96, "huang_rhys_factor": null, "classical_barrier_to_nonradiative_capture_eV": 0.02, "emission_peak_if_radiative_eV": null, "emission_width_at_300_K_eV": null}}}, "DD-RSH-CAM": {"method": {"name": "DD-RSH-CAM supercell at one k-point, with the atoms relaxed from where r²SCAN left them after a search in PBEsol, and corrected for its size, with r²SCAN's changes of energy in a larger supercell of 160 atoms", "program": "Our DFT code, after the semilocal runs in VASP 6.6.1, with our own scripts for the search, the relaxations and the size correction", "known_error": "As it's run here, against 16 measured levels of s and p elements on a site (13 in Si or Ge), this method was 0.10 eV off on average, or 10% of the gap (42% at worst), and mostly too high, where guessing mid-gap is 31% off. That passed our mark. It gave no value for 2 more. The tests of the method as it's run here weren't blind: the calculation, and our rules for which values count, were refined after results on those cases had been seen, though nothing was fitted to them."}, "values": {"host_band_gap_eV": 2.31, "stable_charges": null, "transition_levels": [{"charges": "+3/+1", "above_valence_band_eV": 1.07, "below_conduction_band_eV": 1.24}, {"charges": "+1/0", "above_valence_band_eV": 1.25, "below_conduction_band_eV": 1.06}, {"charges": "0/-3", "above_valence_band_eV": null, "below_conduction_band_eV": null}], "capture_of_a_carrier": {"charge_before": 0, "captures": "hole", "zero_phonon_line_eV": 1.25, "relaxation_energy_eV": 0.87, "mean_phonon_energy_meV": 97, "huang_rhys_factor": null, "classical_barrier_to_nonradiative_capture_eV": 0.04, "emission_peak_if_radiative_eV": null, "emission_width_at_300_K_eV": null}}}}, "explaining_quantities": {"about": "These are for the first supercell, and the charges that came out stable, except those whose energy is only an estimate. Each functional relaxes from the last one's structure, and stops once it's predicted to gain under 8 meV more (16 in r²SCAN, after its first step), so distances may be a few hundredths of an Å off its own minimum, or still the last one's. One k-point can split bonds that should be equal, by as much as 6% for a soft centre in a narrow gap, and so a splitting of that size doesn't show a real distortion. A guest's move off its site may be false too. Orbitals are Kohn–Sham ones at the supercell's one k-point, which misses the band edges, and count from that functional's own valence-band top with no correction for the cell's charge, so they aren't transition levels. The nearest atoms needn't all be bonded.", "host_band_edges_on_r²SCAN's_structure_with_the_mean_potentials_aligned": {"r²SCAN": {"valence_band_top_eV": 0.0, "conduction_band_bottom_eV": 1.58}, "HSE06": {"valence_band_top_eV": -0.42, "conduction_band_bottom_eV": 1.85}}, "host_static_permittivity_in_r²SCAN_principal_values": [33.6, 38.1, 57.0], "r²SCAN": {"moments_and_shares": "within VASP's atomic spheres", "nearest_atoms_of_the_replaced_atom_Å": {"N": [1.95, 2.03, 2.04, 2.04, 2.23, 2.26]}, "by_charge": {"+3": {"is_settled": false, "nearest_atoms_Å": {"N": [2.12, 2.17, 2.28, 2.3, 2.47, 2.49]}, "guest_off_its_site_Å": 0.12, "largest_move_of_a_host_atom_Å": 1.72, "the_cell's_moment_μB": 0, "highest_filled_orbital": {"eV": -0.26, "percent_on_the_guest": 5}, "lowest_empty_orbital": {"eV": 1.36, "percent_on_the_guest": 3}}, "0": {"is_settled": false, "nearest_atoms_Å": {"N": [2.07, 2.18, 2.18, 2.37, 2.38, 2.82]}, "guest_off_its_site_Å": 0.02, "largest_move_of_a_host_atom_Å": 0.75, "the_cell's_moment_μB": 1, "moment_on_the_guest_μB": 0.0, "highest_filled_orbital": {"eV": 0.11, "percent_on_the_guest": 0}, "lowest_empty_orbital": {"eV": 1.28, "percent_on_the_guest": 0}}, "-3": {"is_settled": false, "nearest_atoms_Å": {"N": [2.1, 2.19, 2.19, 2.37, 2.39, 2.63]}, "guest_off_its_site_Å": 0.17, "largest_move_of_a_host_atom_Å": 0.28, "the_cell's_moment_μB": 0, "highest_filled_orbital": {"eV": 0.07, "percent_on_the_guest": 10}, "lowest_empty_orbital": {"eV": 2.14, "percent_on_the_guest": 0}}}}, "HSE06": {"moments_and_shares": "Hirshfeld's and Voronoi's, in our DFT code", "nearest_atoms_of_the_replaced_atom_Å": {"N": [1.95, 2.03, 2.04, 2.04, 2.23, 2.25]}, "by_charge": {"+3": {"is_settled": false, "nearest_atoms_Å": {"N": [2.1, 2.16, 2.28, 2.29, 2.54, 2.54]}, "guest_off_its_site_Å": 0.17, "largest_move_of_a_host_atom_Å": 1.74, "the_cell's_moment_μB": 0, "highest_filled_orbital": {"eV": -0.28, "percent_on_the_guest": 2}, "lowest_empty_orbital": {"eV": 2.29, "percent_on_the_guest": 4}}, "+1": {"is_settled": false, "nearest_atoms_Å": {"N": [2.07, 2.18, 2.18, 2.35, 2.43, 2.9]}, "guest_off_its_site_Å": 0.07, "largest_move_of_a_host_atom_Å": 0.81, "the_cell's_moment_μB": 0, "highest_filled_orbital": {"eV": -0.2, "percent_on_the_guest": 2}, "lowest_empty_orbital": {"eV": 2.01, "percent_on_the_guest": 0}}, "0": {"is_settled": false, "nearest_atoms_Å": {"N": [2.07, 2.19, 2.19, 2.36, 2.37, 2.86]}, "guest_off_its_site_Å": 0.05, "largest_move_of_a_host_atom_Å": 0.77, "the_cell's_moment_μB": 1, "moment_on_the_guest_μB": 0.01, "highest_filled_orbital": {"eV": 0.26, "percent_on_the_guest": 0}, "lowest_empty_orbital": {"eV": 2.26, "percent_on_the_guest": 0}}, "-3": {"is_settled": false, "nearest_atoms_Å": {"N": [2.1, 2.2, 2.2, 2.37, 2.39, 2.62]}, "guest_off_its_site_Å": 0.17, "largest_move_of_a_host_atom_Å": 0.28, "the_cell's_moment_μB": 0, "highest_filled_orbital": {"eV": 0.06, "percent_on_the_guest": 7}, "lowest_empty_orbital": {"eV": 2.86, "percent_on_the_guest": 0}}}}, "DD-RSH-CAM": {"moments_and_shares": "Hirshfeld's and Voronoi's, in our DFT code", "nearest_atoms_of_the_replaced_atom_Å": {"N": [1.95, 2.03, 2.04, 2.04, 2.23, 2.25]}, "by_charge": {"+3": {"is_settled": false, "nearest_atoms_Å": {"N": [2.11, 2.16, 2.29, 2.3, 2.52, 2.52]}, "guest_off_its_site_Å": 0.16, "largest_move_of_a_host_atom_Å": 1.74, "the_cell's_moment_μB": 0, "highest_filled_orbital": {"eV": -0.29, "percent_on_the_guest": 2}, "lowest_empty_orbital": {"eV": 2.42, "percent_on_the_guest": 4}}, "+1": {"is_settled": false, "nearest_atoms_Å": {"N": [2.07, 2.19, 2.19, 2.35, 2.41, 2.9]}, "guest_off_its_site_Å": 0.06, "largest_move_of_a_host_atom_Å": 0.81, "the_cell's_moment_μB": 0, "highest_filled_orbital": {"eV": -0.18, "percent_on_the_guest": 1}, "lowest_empty_orbital": {"eV": 2.14, "percent_on_the_guest": 0}}, "0": {"is_settled": false, "nearest_atoms_Å": {"N": [2.07, 2.2, 2.2, 2.35, 2.36, 2.85]}, "guest_off_its_site_Å": 0.05, "largest_move_of_a_host_atom_Å": 0.76, "the_cell's_moment_μB": 1, "moment_on_the_guest_μB": 0.01, "highest_filled_orbital": {"eV": 0.27, "percent_on_the_guest": 0}, "lowest_empty_orbital": {"eV": 2.35, "percent_on_the_guest": 0}}, "-3": {"is_settled": false, "nearest_atoms_Å": {"N": [2.1, 2.2, 2.2, 2.37, 2.39, 2.61]}, "guest_off_its_site_Å": 0.16, "largest_move_of_a_host_atom_Å": 0.28, "the_cell's_moment_μB": 0, "highest_filled_orbital": {"eV": 0.03, "percent_on_the_guest": 6}, "lowest_empty_orbital": {"eV": 2.9, "percent_on_the_guest": 0}}}}}, "structure": {"host": {"relaxed_in": "r²SCAN", "relaxed_by": "our DFT code", "cell": {"a": 3.872, "b": 10.262, "c": 10.298}, "sites": [["Ta", "4c", 0, 0.1966, 0.25], ["Ta", "8f", 0, 0.1334, 0.56], ["N", "4c", 0, 0.763, 0.25], ["N", "8f", 0, 0.047, 0.1187], ["N", "8f", 0, 0.3079, 0.0741]], "starting_structure": "a measured one from the Crystallography Open Database"}, "defect_in_r²SCAN": {"supercell_vectors_Å": [[0.0, -10.262, 0.0], [0.0, 0.0, 10.298], [-9.681, -5.131, 0.0]], "the_16_nearest_atoms_from_the_guest_by_charge_Å": {"+3, not settled": [["N", 2.01, 0.66, 0.15], ["N", -0.16, -1.07, -1.88], ["N", -0.15, 1.1, 1.99], ["N", -0.12, 1.79, -1.45], ["N", -1.29, -1.84, 1.05], ["N", -2.09, -1.09, 0.78], ["Ta", 1.84, 1.69, 1.93], ["Ta", 1.83, 2.3, -1.22], ["Ta", -0.09, 0.5, -3.16], ["Ta", -0.07, -2.93, -1.54], ["Ta", -1.99, 1.87, 2.09], ["Ta", -1.99, 2.44, -1.37], ["N", 1.68, 3.25, 0.62], ["N", -1.99, 3.13, 0.52], ["N", -0.01, -1.93, 3.24], ["Ta", 3.81, -0.08, 0.0]], "0, not settled": [["N", 0.01, -2.01, 0.51], ["N", -2.06, 0.7, 0.14], ["N", 2.06, 0.7, 0.14], ["N", 0.0, 1.86, -1.47], ["N", 0.0, 1.2, 2.06], ["N", 0.0, -1.15, -2.57], ["Ta", 0.0, -2.88, -1.2], ["Ta", -2.02, 1.75, 1.9], ["Ta", 2.03, 1.74, 1.9], ["Ta", -0.01, 0.8, -3.2], ["Ta", 1.96, 2.36, -1.24], ["Ta", -1.96, 2.36, -1.24], ["Ta", -0.01, 0.17, 3.68], ["Ta", 0.01, -3.35, 1.91], ["N", 0.0, -1.8, 3.42], ["Ta", -3.89, 0.01, -0.03]], "-3, not settled": [["N", 0.02, -2.05, 0.42], ["N", -2.04, 0.79, 0.01], ["N", 2.04, 0.79, 0.0], ["N", 0.0, -0.87, -2.2], ["N", 0.0, 1.35, 1.98], ["N", 0.0, 2.03, -1.67], ["Ta", 0.0, -2.6, -1.44], ["Ta", -1.93, 1.83, 1.8], ["Ta", 1.96, 1.83, 1.79], ["Ta", -1.93, 2.43, -1.37], ["Ta", 1.93, 2.43, -1.37], ["Ta", -0.01, 0.71, -3.32], ["N", 0.01, -1.8, 3.11], ["Ta", 0.0, 0.07, 3.71], ["Ta", 0.01, -3.38, 1.76], ["Ta", -3.87, 0.1, -0.16]]}}}, "notes": {"on all the methods": ["Charges from +3 to −3 were calculated, in a supercell of 80 atoms whose images lie 10.3 Å apart. There, at one mean-value k-point, away from Γ, VASP relaxed 166 defect structures with PBEsol, and then, with r²SCAN, the best at each charge that the defect held. A relaxation stops, often at its first step in the second functional, once it is predicted to gain under 4 meV more in the first or 8 meV in the second (16 after its first step), and that gain is counted. One that runs out of steps may have up to 50 meV left. The size correction (after Kumagai and Oba) uses a static permittivity of 34 to 57 by axis. Of the structures in PBEsol, 60 began from random distortions on the reported site, at charges of +3, +2, +1, 0, −1, −2 and −3. Where PBEsol left other forms near the best there, the lowest few were relaxed in r²SCAN too. Last, nine in PBEsol began from the best structure of a nearby charge. That stage found no clearly lower state that is counted. Each of two sites of Ta had its own search through the charges. The numbers here are for the site Ta2, on which the defect costs least in r²SCAN, to within 0.05 eV, at a charge of 0.", "The levels on the other site are only for information, and are from r²SCAN's energies in the first supercell, counted from HSE06's valence-band top. On Ta1 it costs 0.32 eV less in mid-gap, and has (+3/−3) at 0.88 eV, though not all of that is settled.", "Only the nearest neighbours are listed, so longer bonds may be left out.", "An element's sites are numbered in the order in which the structure lists them.", "Every value leaves out spin–orbit coupling, which in r²SCAN hardly changes the host's gap.", "The host was relaxed with its symmetry kept. On a coarser k-mesh that both codes took, VASP's gap with the supercell's PAW files differs from our DFT code's in HSE06 by −0.074 eV (−3.2%), and in DD-RSH-CAM by −0.147 eV (−6.4%). The conduction-band bottom is set by our DFT code's gap, so depths below it from VASP's cells would change by as much against VASP's own.", "DD-RSH-CAM's share of exact exchange comes from the electronic permittivity in r²SCAN, and wasn't made self-consistent. Fitted to the screening in the random-phase approximation on r²SCAN's bands, its inverse range is 1.43 Å⁻¹.", "The search can still miss a lower structure. In 91 settled defects of a random sample, twelve further random starting structures at each charge that they held lowered the least energy at some Fermi level by over 0.1 eV in 11, in r²SCAN's first supercell. The median of those falls was 0.4 eV (17% of the gap), and the largest 1.9 eV. Counting unstable charges too, 27 of 424 states fell by over 0.1 eV. This record's values include no such further random structures.", "To scale any error here, 0.1 eV is 4.4% of this crystal's gap in HSE06. The tests and other runs of ours that the methods' notes cite mostly used earlier builds of the programs."], "on r²SCAN": ["Aligned by the mean electrostatic potential, HSE06's valence-band top lies 0.42 eV below r²SCAN's, and its conduction-band bottom 0.26 eV above r²SCAN's, whose gap is 1.58 eV with the supercell's settings. Unless it is said below, a deep level stays put while those edges move, so its depth changes by that edge's shift.", "With r²SCAN, VASP also relaxed the states that are stable or nearly so in a larger supercell, of 160 atoms whose images lie 12.9 Å apart, and corrected them likewise. That changed their energies by +0.13 eV at +3, +0.08 eV at +2, +0.03 eV at +1, +0.07 eV at 0, +0.11 eV at −1, +0.07 eV at −2 and +0.11 eV at −3. The results include those changes, while the structures and the relaxation that follows a capture are the first cell's. Any other charge takes the change of the nearest one that was repeated. Counting from the valence-band top, the first cell alone gave (+3/0) at 1.01 eV; (0/−3) at 1.11 eV. Not all of that is settled. A still larger cell might move the formation energy by up to as much again, either way.", "The level (+3/0) takes more than one electron at once (negative U), and there the charge +2 lies 0.27 eV higher and +1 lies 0.01 eV higher.", "At a charge of −3, it has 5 N at 2.10 to 2.39 Å, where Ta had 6 N at 1.95 to 2.26 Å (of which 1 N is now 2.63 Å away). At a charge of 0, with one unpaired electron and 76% of the atoms' spin on two N, it has 5 N at 2.07 to 2.38 Å, where Ta had 6 N at 1.95 to 2.26 Å (of which 1 N is now 2.82 Å away), and 2 N atoms have moved 0.7 to 0.8 Å off their sites, and two N have formed a bond of 1.37 Å. At a charge of +3, it has 6 N at 2.12 to 2.49 Å, where Ta had 6 N at 1.95 to 2.26 Å, and one N atom has moved 1.7 Å off its site, and two N have formed a bond of 1.13 Å.", "By these energies the crystal can't form from N₂ at 1000 K and 1 bar (−1.03 eV for N), so the growth that needs the least of that gas is taken, whether or not it is the best.", "The atoms then move, by 2.3 amu^½ Å in mass-weighted distance, and give 0.57 eV to phonons, so the emission peaks at 0.69 eV. Of that relaxation, 0.13 eV is the correction for the cell's size, mostly for the ions' polarisation beyond it. The motion and its forces are only those within the cell. That makes the band 0.64 eV wide at half its height in the cold, and 0.64 eV at 300 K. The two states' parabolas cross 0.21 eV up, which is the classical barrier to capture without light. Any error in HSE06's gap passes into these energies. That isn't among the levels above, since the state at a charge of +2 misses being stable by 0.27 eV where it comes nearest. In that state, with one unpaired electron and 63% of the atoms' spin on two N, it has 6 N at 2.14 to 2.41 Å, where Ta had 6 N at 1.95 to 2.26 Å, and one N atom has moved 1.7 Å off its site, and two N have formed a bond of 1.19 Å. Stiff modes rule the phonons' mean energy, and far softer ones the atoms' motion, so that Huang–Rhys factor can't be trusted. In our tests of an earlier version of this method in GaN, emission peaks were 0.15 to 0.9 eV too low, or 4 to 26% of its gap.", "The closed shell at a charge of −1 came out unstable beside a stable open one, from whose structure it may not have been started. So a lower form or spin of it may have been missed, and its energy and levels aren't settled. That charge may be the lowest in mid-gap, so the energy there isn't settled.", "These numbers aren't settled, and are only for information. The charges that came out stable are +3, 0 and −3. With the Fermi level at the valence-band top, the formation energy came out at 7.32 eV at a charge of −1. Counted from the valence-band top, the runs put the level (0/−3) at 1.13 eV. In mid-gap the formation energy came out at 6.00 eV.", "Its structure at a charge of −1 isn't described here, and may differ by bonds that are broken or made.", "The chemical potentials rest on energies at 0 K in r²SCAN, by our DFT code, of the elements, the host and any competing phases, each relaxed within its symmetry and searched for lower magnetic states in small cells. Those phases were picked from lists of known and predicted crystals by earlier calculations and learned potentials' estimates, so one may have been missed. Unmeasured cells that seem to be only the host with a little of the guest weren't counted.", "The potentials depend on a compound of which our lists have no measured structure. If it isn't really so stable, the defect would usually cost less.", "This Cd has no valence electron left to give once the defect's charge is −3, so at +3 the further holes are on the host's atoms."], "on HSE06": ["Our DFT code then relaxed the perfect cell and eight of the defect's structures in HSE06, on the same lattice. The perfect cell's atoms moved by up to 0.01 Å, which gained 0.03 eV, and the defect's structures were given the same moves beforehand. The valence-band top and the gap of 2.27 eV are HSE06's by our DFT code for the crystal's own cell, whose atoms were relaxed likewise, but on a k-mesh and with its symmetry kept. That hardly changed the gap.", "The study in r²SCAN has these doubts. The closed shell at a charge of −1 came out unstable beside a stable open one, from whose structure it may not have been started. So a lower form or spin of it may have been missed, and its energy and levels aren't settled. That charge may be the lowest in mid-gap, so the energy there isn't settled. The hybrid started only from its structures, so a level beside a charge of −1 isn't settled here either.", "At each structure's end our DFT code searched for a lower electronic state, with the net spin free. The atoms were held in that search, so it can miss a state that is lower only once they have moved. For the states that count it found none more than 0.03 eV lower.", "With r²SCAN, VASP also relaxed the states that are stable or nearly so in a larger supercell, of 160 atoms whose images lie 12.9 Å apart, and corrected them likewise. That changed their energies by +0.13 eV at +3, +0.08 eV at +2, +0.03 eV at +1, +0.07 eV at 0, +0.11 eV at −1, +0.07 eV at −2 and +0.11 eV at −3. HSE06 wasn't run in that cell, and its energies at those charges are given the same changes. Any other charge takes the change of the nearest one that was repeated.", "As the Fermi level rises through the gap, the defect's charge seems to go from +3 to +1, then 0, then −3. (+3/+1) lies 0.97 eV above the valence-band top and 1.30 eV below the conduction-band bottom. It takes more than one electron at once (negative U), and there the charge −1 lies 0.18 eV higher and −2 lies 0.39 eV higher.", "Counting from the valence-band top, the study from r²SCAN's energies, in the same gap, has (+3/0) at 0.99 eV; (0/−3) at 1.13 eV. Not all of that study's levels are settled.", "At a charge of −3, it has 5 N at 2.10 to 2.39 Å, where Ta had 6 N at 1.95 to 2.25 Å (of which 1 N is now 2.62 Å away). At a charge of 0, with one unpaired electron and 72% of the atoms' spin on two N, it has 5 N at 2.07 to 2.37 Å, where Ta had 6 N at 1.95 to 2.25 Å (of which 1 N is now 2.86 Å away), and 2 N atoms have moved 0.7 to 0.8 Å off their sites, and two N have formed a bond of 1.34 Å. At a charge of +1, it has 5 N at 2.07 to 2.43 Å, where Ta had 6 N at 1.95 to 2.25 Å (of which 1 N is now 2.90 Å away), and 2 N atoms have moved 0.8 Å off their sites, and two N have formed a bond of 1.23 Å. At a charge of +3, it has 6 N at 2.10 to 2.54 Å, where Ta had 6 N at 1.95 to 2.25 Å, and one N atom has moved 1.7 Å off its site, and two N have formed a bond of 1.10 Å.", "The defect's own relaxation in HSE06 gained 0.10 eV at +3, 0.09 eV at +2, 0.09 eV at +1, 0.06 eV at 0, 0.02 eV at −1, 0.04 eV at −2 and 0.01 eV at −3.", "At a charge of 0 the defect can capture a hole from the valence-band top, which frees 1.16 eV. The atoms then move, by 3.1 amu^½ Å in mass-weighted distance, and give 0.87 eV to phonons, so the emission peaks at 0.29 eV. Of that relaxation, 0.13 eV is the correction for the cell's size, mostly for the ions' polarisation beyond it. The motion and its forces are only those within the cell. By the forces that set off that motion, the phonons' mean energy is 96 meV. That makes the band 0.68 eV wide at half its height in the cold, and 0.70 eV at 300 K. The two states' parabolas cross 0.02 eV up, which is the classical barrier to capture without light. Any error in HSE06's gap passes into these energies. Stiff modes rule the phonons' mean energy, and far softer ones the atoms' motion, so that Huang–Rhys factor can't be trusted. By these energies so much of what the capture frees goes to phonons that it would hardly give light, so its peak and width are only for information. This hybrid's light, as it's calculated here, wasn't checked against measurement.", "The search can miss holes that are trapped on separate anions, and the hybrid was given a further start for them only where its notes say so, on one choice of atoms. So a state with several holes may lie lower than any here, by some tenths of an eV or more, which would move or add levels on the valence band's side.", "This Cd has no valence electron left to give once the defect's charge is −3, so at +1 and +3 the further holes are on the host's atoms."], "on DD-RSH-CAM": ["Our DFT code then relaxed the perfect cell and eight of the defect's structures in DD-RSH-CAM, on the same lattice. The perfect cell's atoms moved by up to 0.01 Å, which gained 0.04 eV, and the defect's structures were given the same moves beforehand. The valence-band top and the gap of 2.31 eV are DD-RSH-CAM's by our DFT code for the crystal's own cell, whose atoms were relaxed likewise, but on a k-mesh and with its symmetry kept. That widened the gap by 0.01 eV. DD-RSH-CAM's share of exact exchange falls from 100% at short range to 11% at long range, which is the inverse of the crystal's electronic permittivity, and is half way between at 0.3 Å. Where a band edge is made of d levels whose shell isn't full, DD-RSH-CAM's gap can be far too wide: by 1 to 3 eV in the monoxides from MnO to NiO (Liu et al., 2020, J. Phys.: Condens. Matter 32, 015502). In our tests it is 0.7 eV too wide in TiO₂, whose shell is empty, and in LiCoO₂, whose cobalt has no moment, it is 6.5 eV where HSE06 gives 4.2.", "The study in r²SCAN has these doubts. The closed shell at a charge of −1 came out unstable beside a stable open one, from whose structure it may not have been started. So a lower form or spin of it may have been missed, and its energy and levels aren't settled. That charge may be the lowest in mid-gap, so the energy there isn't settled. The hybrid started only from its structures, so a level beside a charge of −1 isn't settled here either.", "At each structure's end our DFT code searched for a lower electronic state, with the net spin free. The atoms were held in that search, so it can miss a state that is lower only once they have moved. For the states that count it found none more than 0.03 eV lower.", "With r²SCAN, VASP also relaxed the states that are stable or nearly so in a larger supercell, of 160 atoms whose images lie 12.9 Å apart, and corrected them likewise. That changed their energies by +0.13 eV at +3, +0.08 eV at +2, +0.03 eV at +1, +0.07 eV at 0, +0.11 eV at −1, +0.07 eV at −2 and +0.11 eV at −3. DD-RSH-CAM wasn't run in that cell, and its energies at those charges are given the same changes. Any other charge takes the change of the nearest one that was repeated.", "As the Fermi level rises through the gap, the defect's charge seems to go from +3 to +1, then 0, then −3. (+3/+1) lies 1.07 eV above the valence-band top and 1.24 eV below the conduction-band bottom. It takes more than one electron at once (negative U), and there the charge +2 lies 0.47 eV higher. (+1/0) lies 1.25 eV above the valence-band top and 1.06 eV below the conduction-band bottom. (0/−3) isn't settled, and came out 1.33 eV above the valence-band top and 0.98 eV below the conduction-band bottom. It takes more than one electron at once (negative U), and there the charge −1 lies 0.20 eV higher and −2 lies 0.36 eV higher.", "Counting from the valence-band top, the study from r²SCAN's energies, in HSE06's gap of 2.3 eV, has (+3/0) at 0.99 eV; (0/−3) at 1.13 eV. That puts (+3/0) 1.28 eV and (0/−3) 1.14 eV below HSE06's conduction-band bottom. Not all of that study's levels are settled.", "At a charge of −3, it has 5 N at 2.10 to 2.39 Å, where Ta had 6 N at 1.94 to 2.25 Å (of which 1 N is now 2.61 Å away). At a charge of 0, with one unpaired electron and 73% of the atoms' spin on two N, it has 5 N at 2.07 to 2.36 Å, where Ta had 6 N at 1.94 to 2.25 Å (of which 1 N is now 2.85 Å away), and 2 N atoms have moved 0.7 to 0.8 Å off their sites, and two N have formed a bond of 1.33 Å. At a charge of +1, it has 5 N at 2.07 to 2.41 Å, where Ta had 6 N at 1.94 to 2.25 Å (of which 1 N is now 2.90 Å away), and 2 N atoms have moved 0.8 Å off their sites, and two N have formed a bond of 1.22 Å. At a charge of +3, it has 6 N at 2.11 to 2.52 Å, where Ta had 6 N at 1.94 to 2.25 Å, and one N atom has moved 1.7 Å off its site, and two N have formed a bond of 1.09 Å.", "The defect's own relaxation in DD-RSH-CAM gained 0.13 eV at +3, 0.12 eV at +2, 0.11 eV at +1, 0.07 eV at 0, 0.04 eV at −1, 0.05 eV at −2 and 0.01 eV at −3.", "At a charge of 0 the defect can capture a hole from the valence-band top, which frees 1.25 eV. The atoms then move, by 3.1 amu^½ Å in mass-weighted distance, and give 0.87 eV to phonons, so the emission peaks at 0.38 eV. Of that relaxation, 0.12 eV is the correction for the cell's size, mostly for the ions' polarisation beyond it. The motion and its forces are only those within the cell. By the forces that set off that motion, the phonons' mean energy is 97 meV. That makes the band 0.69 eV wide at half its height in the cold, and 0.70 eV at 300 K. The two states' parabolas cross 0.04 eV up, which is the classical barrier to capture without light. Any error in DD-RSH-CAM's gap passes into these energies. Stiff modes rule the phonons' mean energy, and far softer ones the atoms' motion, so that Huang–Rhys factor can't be trusted. By these energies so much of what the capture frees goes to phonons that it would hardly give light, so its peak and width are only for information. This hybrid's light, as it's calculated here, wasn't checked against measurement.", "The search can miss holes that are trapped on separate anions, and the hybrid was given a further start for them only where its notes say so, on one choice of atoms. So a state with several holes may lie lower than any here, by some tenths of an eV or more, which would move or add levels on the valence band's side.", "This Cd has no valence electron left to give once the defect's charge is −3, so at +1 and +3 the further holes are on the host's atoms."]}, "run_times": ["HSE06 single point, with a search for lower states, in our DFT code, 2 runs (80 atoms): 544 to 618 s each on 8 vCPUs (AMD EPYC).", "HSE06 relaxation, with a search for lower states, in our DFT code, 9 runs (80 atoms): 414 to 4,177 s each on 8 vCPUs (AMD EPYC, Intel Xeon).", "HSE06 band edges of the host in our DFT code (16 atoms): 33 s on 16 vCPUs (AMD EPYC).", "HSE06 relaxation of the host's own cell in our DFT code (16 atoms): 104 s on 8 vCPUs (AMD EPYC).", "HSE06 band edges of the host in our DFT code (16 atoms): 78 s on 8 vCPUs (AMD EPYC).", "DD-RSH-CAM single point, with a search for lower states, in our DFT code, 2 runs (80 atoms): 361 to 937 s each on 8 vCPUs (AMD EPYC, Intel Xeon).", "DD-RSH-CAM relaxation, with a search for lower states, in our DFT code, 9 runs (80 atoms): 778 to 4,020 s each on 8 vCPUs (AMD EPYC, Intel Xeon).", "DD-RSH-CAM band edges of the host in our DFT code (16 atoms): 43 s on 16 vCPUs (AMD EPYC).", "DD-RSH-CAM relaxation of the host's own cell in our DFT code (16 atoms): 138 s on 8 vCPUs (AMD EPYC).", "DD-RSH-CAM band edges of the host in our DFT code (16 atoms): 245 s on 8 vCPUs (Intel Xeon).", "HSE06 single point of a reference in our DFT code, 2 runs (1 to 2 atoms): 33 to 34 s each on 8 vCPUs (AMD EPYC).", "r²SCAN single point, with a search for lower states, in our DFT code, 4 runs (80 atoms): 58 to 534 s each on 8 vCPUs (AMD EPYC, Intel Xeon).", "r²SCAN single point of a reference in our DFT code, 2 runs (1 to 2 atoms): 4 to 5 s each on 8 vCPUs (AMD EPYC).", "G₀W₀ of the host in our DFT code (16 atoms): 69 s on 16 vCPUs (Intel Xeon).", "G₀W₀ of a doped supercell in our DFT code, 2 runs (80 atoms): 98 to 114 s each on 16 vCPUs (AMD EPYC)."]}